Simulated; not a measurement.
{"formula": "NbVIr6", "space_group": "P-6m2", "property": "Bader charges", "method": {"name": "r²SCAN, with Bader's analysis of the density", "program": "our DFT code", "known_error": "In our tests on over 100 crystals, our DFT code's and VASP's mean charges of an element differed by 0.01 e in the median, and by about 0.3 e at most, in perchlorates, where our DFT code's match a calculation with all the electrons."}, "notes": ["A Bader charge is not an oxidation state: in a salt it's usually smaller, and in an alloy it also counts how the atoms share the space.", "Our own script averages the atoms' charges, and gives any maximum of the density on a bond between two like atoms of a non-metal or metalloid to those atoms.", "Electrons between the atoms, as in an electride, count as an atom's unless the density has a maximum there.", "The values leave out spin–orbit coupling."], "structure": {"cell": {"a": 5.49, "c": 4.391}, "sites": [["Nb", "1a", 0, 0, 0], ["V", "1d", "1/3", "2/3", 0.5], ["Ir", "3j", 0.4988, 0.5012, 0], ["Ir", "3k", 0.8303, 0.1697, 0.5]], "relaxed_in": "r²SCAN", "starting_structure": "a calculated one from the Open Quantum Materials Database"}, "values": {"mean_charges_e": {"Nb": 1.64, "V": 1.41, "Ir": -0.51}, "mean_basin_volumes_Å3": {"Nb": 10.8, "V": 8.7, "Ir": 15.9}}, "ground_state": {"method": "r²SCAN", "program": "our DFT code", "energy_above_hull_meV_per_atom": 24, "magnetic_order": "none"}, "run_times": {"this_property": ["Our DFT code, r²SCAN single point with Bader charges (8 atoms, 891 k-points): 24 s on 4 vCPUs (AMD EPYC)."]}}